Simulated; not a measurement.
{"pair": "F–Na", "atomic_numbers": [9, 11], "series": ["Short-range repulsion between F and another atom", "Short-range repulsion between Na and another atom"], "about": "The energy of two neutral atoms as they're pushed together, over that of the separate atoms in the same method. It sets how an ion scatters and slows in plasma etching, sputtering and implantation. Each value is that of the lowest electronic state found with the nuclei at rest. A real collision can be too fast to stay in that state, and can eject electrons, and in a solid the neighbours change the last few eV.", "method": "All-electron calculations in PySCF, spin-unrestricted, with scalar relativity (spin-free X2C), Gaussian nuclei, density fitting and no spin–orbit coupling. The basis is Dyall's uncontracted all-electron triple-zeta one, to which we added even-tempered diffuse functions, and d and f functions in its gaps. It has no counterpoise correction. Of the functionals, r²SCAN is the main one, and only ωB97M-V has a term for dispersion.", "search": "At each distance r²SCAN searched the spins and the numbers of filled σ, π, δ and φ orbitals, in the like double-zeta basis, with real orbitals and the symmetry C2v. It moved one electron at a time, tried the neighbouring distances' configurations and orbitals, and tried opposite spins on the two atoms. The other methods ranked up to twelve of its configurations within 2 eV of its lowest, in that basis. Its own lowest few and each of theirs were then run in the triple-zeta basis, where each method gives its lowest. They all start from r²SCAN's orbitals, so they can miss a state that it puts higher or lacks, as where Hartree–Fock would part the two spins further, or slide into another of the same symmetry. No solution's stability was tested, so one may be a saddle point, and too high. For each free atom, up to eight within 2 eV were run in every method. A d-block atom was also run from every high-spin filling of its s and d orbitals, and of their hybrids. Under about 100 eV, Hartree–Fock then made a like search of its own for the pair, and gives the lower of its two results. MP2 and CCSD(T) weren't run on that search's states.", "correlated_methods": "CCSD(T) is unrestricted MP2 in the triple-zeta basis, plus the difference between CCSD(T) and MP2 in the double-zeta one, without its highest empty orbitals. For the pair it's the lowest over the configurations that are lowest in r²SCAN, ωB97M-V or MP2. A run with an amplitude over 0.6 has broken down, and isn't counted, for the pair or for an atom. CCSD(T) also needs the same Hartree–Fock determinant in both bases. So under 100 eV it isn't given where a jump in the difference between their MP2 correlation energies suggests otherwise, as at about 0.2% of points. MP2 and CCSD(T) correlate all 20 electrons.", "formulas": "ZBL, Kr–C and Molière aren't calculations of this pair. They're the general screened Coulomb formulas that simulators of sputtering and implantation use, with the last two on Firsov's screening length, as in SDTrimSP's manual (Mutzke et al., report IPP 2019-02).", "numerical_checks": "A sample of 89 pairs was searched again, about twice as widely. Atoms with open d shells are the hardest to search, and there is one such atom in 39 of those pairs, and two in 14. Of the sample's 1845 distances, the second search was over 0.05 eV lower at 5 (at worst by 0.08 eV, for Mg–La at 2.2 Å, or 4% of its energy of 2.11 eV), and the first at 4 (at worst by 0.12 eV, for Br–Zr at 2 Å, or 7.1% of its energy of -1.67 eV). At 24 test geometries of 12 pairs, a much finer grid, exact integrals on the same density, and dropping fewer nearly dependent functions each moved r²SCAN's repulsion by at most 0.004 eV, and at most 0.7%.", "lab_check": "This sort of pair hasn't been checked against measurements, which we have only for pairs of noble gases. Pairs of noble gases missed our check against 26 curves of 14 pairs, which were fitted to the scattering of fast beams between 1954 and 1974, and mostly come from one review (Leonas, Sov. Phys. Usp. 15, 266 (1973)). At the middles of those curves, from 0.4 to 78 eV, r²SCAN's closest approach is off by a mean 5.4% (the mark was 5%, the signed mean is +3.7% and the worst 13%), CCSD(T)'s by 5.4% and the ZBL formula's by 9.7%. In its changes between pairs, of a mean 0.61 Å, r²SCAN is off by 21% (the mark was a third), with the right sign in 219 of the 222 over 0.1 Å.", "doubts": ["Some of these results are doubtful; see the notes after them."], "free_atoms_in_r²SCAN": {"F": {"spin": 1, "highest_filled_level_eV": -10.77}, "Na": {"spin": 1, "highest_filled_level_eV": -3.11}}, "energies_eV": [{"distance_Å": 0.1, "r²SCAN": 7566.8, "LDA": 7560.0, "PBE0": 7566.5, "ωB97M-V": 7569.0, "Hartree–Fock": 7570.9, "MP2": 7567.7, "CCSD(T)": 7567.8, "ZBL": 7258.9, "Kr–C": 7647.3, "Molière": 7294.5}, {"distance_Å": 0.125, "r²SCAN": 5308.3, "LDA": 5300.8, "PBE0": 5307.7, "ωB97M-V": 5309.5, "Hartree–Fock": 5311.8, "MP2": 5308.7, "CCSD(T)": 5308.7, "ZBL": 5078.5, "Kr–C": 5379.2, "Molière": 5141.6}, {"distance_Å": 0.15, "r²SCAN": 3916.6, "LDA": 3908.8, "PBE0": 3915.6, "ωB97M-V": 3917.1, "Hartree–Fock": 3920.4, "MP2": 3916.3, "CCSD(T)": 3916.4, "ZBL": 3728.2, "Kr–C": 3973.2, "Molière": 3803.3}, {"distance_Å": 0.2, "r²SCAN": 2367.6, "LDA": 2359.9, "PBE0": 2366.4, "ωB97M-V": 2367.6, "Hartree–Fock": 2370.9, "MP2": 2367.7, "CCSD(T)": 2367.5, "ZBL": 2204.8, "Kr–C": 2386.9, "Molière": 2291.6}, {"distance_Å": 0.25, "r²SCAN": 1548.6, "LDA": 1542.4, "PBE0": 1547.9, "ωB97M-V": 1549.1, "Hartree–Fock": 1552.2, "MP2": 1549.9, "CCSD(T)": 1549.3, "ZBL": 1412.8, "Kr–C": 1559.8, "Molière": 1506.6}, {"distance_Å": 0.3, "r²SCAN": 1045.8, "LDA": 1040.9, "PBE0": 1045.6, "ωB97M-V": 1047.2, "Hartree–Fock": 1049.3, "MP2": 1047.6, "CCSD(T)": 1047.7, "ZBL": 954.7, "Kr–C": 1076.8, "Molière": 1051.9}, {"distance_Å": 0.35, "r²SCAN": 720.3, "LDA": 715.3, "PBE0": 719.9, "ωB97M-V": 720.7, "Hartree–Fock": 723.1, "MP2": 721.8, "CCSD(T)": 721.2, "ZBL": 670.5, "Kr–C": 772.5, "Molière": 767.5}, {"distance_Å": 0.4, "r²SCAN": 504.4, "LDA": 499.8, "PBE0": 503.8, "ωB97M-V": 504.4, "Hartree–Fock": 507.3, "MP2": 504.9, "CCSD(T)": 504.7, "ZBL": 485.3, "Kr–C": 570.3, "Molière": 579.0}, {"distance_Å": 0.45, "r²SCAN": 359.8, "LDA": 355.7, "PBE0": 359.1, "ωB97M-V": 359.7, "Hartree–Fock": 362.0, "MP2": 360.0, "CCSD(T)": 359.9, "ZBL": 359.9, "Kr–C": 430.5, "Molière": 448.1}, {"distance_Å": 0.5, "r²SCAN": 261.4, "LDA": 257.7, "PBE0": 260.7, "ωB97M-V": 261.3, "Hartree–Fock": 263.2, "MP2": 261.5, "CCSD(T)": 261.3, "ZBL": 272.3, "Kr–C": 330.9, "Molière": 353.9}, {"distance_Å": 0.6, "r²SCAN": 146.1, "LDA": 142.9, "PBE0": 145.4, "ωB97M-V": 145.9, "Hartree–Fock": 147.3, "MP2": 146.0, "CCSD(T)": 145.9, "ZBL": 163.6, "Kr–C": 204.0, "Molière": 230.6}, {"distance_Å": 0.7, "r²SCAN": 88.57, "LDA": 85.8, "PBE0": 87.92, "ωB97M-V": 88.25, "Hartree–Fock": 89.7, "MP2": 88.49, "CCSD(T)": 88.34, "ZBL": 103.4, "Kr–C": 131.5, "Molière": 156.5}, {"distance_Å": 0.8, "r²SCAN": 58.62, "LDA": 56.17, "PBE0": 58.08, "ωB97M-V": 58.24, "Hartree–Fock": 59.86, "MP2": 58.63, "CCSD(T)": 58.47, "ZBL": 67.83, "Kr–C": 87.76, "Molière": 109.2}, {"distance_Å": 0.9, "r²SCAN": 41.37, "LDA": 39.05, "PBE0": 41.14, "ωB97M-V": 41.16, "Hartree–Fock": 43.56, "MP2": 42.0, "CCSD(T)": 41.73, "ZBL": 45.83, "Kr–C": 60.25, "Molière": 77.7}, {"distance_Å": 1.0, "r²SCAN": 27.03, "LDA": 25.23, "PBE0": 27.0, "ωB97M-V": 27.22, "Hartree–Fock": 28.55, "MP2": 27.47, "CCSD(T)": 27.41, "ZBL": 31.69, "Kr–C": 42.33, "Molière": 56.07}, {"distance_Å": 1.1, "r²SCAN": 16.01, "LDA": 14.25, "PBE0": 16.09, "ωB97M-V": 16.06, "Hartree–Fock": 18.27, "MP2": 15.93, "CCSD(T)": 16.19, "ZBL": 22.34, "Kr–C": 30.31, "Molière": 40.91}, {"distance_Å": 1.2, "r²SCAN": 7.986, "LDA": 6.524, "PBE0": 8.034, "ωB97M-V": 7.932, "Hartree–Fock": 10.19, "MP2": 7.697, "CCSD(T)": 7.963, "ZBL": 16.0, "Kr–C": 22.05, "Molière": 30.12}, {"distance_Å": 1.3, "r²SCAN": 2.717, "LDA": 1.476, "PBE0": 2.798, "ωB97M-V": 2.664, "Hartree–Fock": 4.72, "MP2": 2.389, "CCSD(T)": 2.654, "ZBL": 11.62, "Kr–C": 16.25, "Molière": 22.33}, {"distance_Å": 1.4, "r²SCAN": -0.574, "LDA": -1.67, "PBE0": -0.459, "ωB97M-V": -0.616, "Hartree–Fock": 1.354, "MP2": -0.902, "CCSD(T)": -0.636, "ZBL": 8.547, "Kr–C": 12.1, "Molière": 16.66}, {"distance_Å": 1.5, "r²SCAN": -2.571, "LDA": -3.565, "PBE0": -2.431, "ωB97M-V": -2.607, "Hartree–Fock": -0.67, "MP2": -2.895, "CCSD(T)": -2.627, "ZBL": 6.356, "Kr–C": 9.094, "Molière": 12.49}], "closest_approach": {"about": "The turning point of a head-on collision with that energy in the centre-of-mass frame, by interpolating each method's energies.", "values": [{"energy_eV": 1, "distance_Å": {"r²SCAN": 1.346, "LDA": 1.312, "PBE0": 1.349, "ωB97M-V": 1.345, "Hartree–Fock": 1.413, "MP2": 1.336, "CCSD(T)": 1.344, "ZBL": 2.213, "Kr–C": 2.347, "Molière": 2.433}, "formulas'_errors_in_%_of_r²SCAN's_distance": {"ZBL": 64.4, "Kr–C": 74.4, "Molière": 80.7}, "of_the_methods_but_Hartree–Fock": {"spread_in_%_of_r²SCAN's_distance": 2.7, "against_ZBL": "all stop the atoms closer together"}}, {"energy_eV": 3, "distance_Å": {"r²SCAN": 1.293, "LDA": 1.265, "PBE0": 1.295, "ωB97M-V": 1.292, "Hartree–Fock": 1.346, "MP2": 1.286, "CCSD(T)": 1.292, "ZBL": 1.77, "Kr–C": 1.912, "Molière": 2.017}, "formulas'_errors_in_%_of_r²SCAN's_distance": {"ZBL": 36.9, "Kr–C": 47.8, "Molière": 55.9}, "of_the_methods_but_Hartree–Fock": {"spread_in_%_of_r²SCAN's_distance": 2.4, "against_ZBL": "all stop the atoms closer together"}}, {"energy_eV": 10, "distance_Å": {"r²SCAN": 1.171, "LDA": 1.15, "PBE0": 1.172, "ωB97M-V": 1.17, "Hartree–Fock": 1.203, "MP2": 1.168, "CCSD(T)": 1.171, "ZBL": 1.348, "Kr–C": 1.466, "Molière": 1.578}, "formulas'_errors_in_%_of_r²SCAN's_distance": {"ZBL": 15.2, "Kr–C": 25.2, "Molière": 34.8}, "of_the_methods_but_Hartree–Fock": {"spread_in_%_of_r²SCAN's_distance": 1.8, "against_ZBL": "all stop the atoms closer together"}}, {"energy_eV": 30, "distance_Å": {"r²SCAN": 0.977, "LDA": 0.963, "PBE0": 0.977, "ωB97M-V": 0.978, "Hartree–Fock": 0.989, "MP2": 0.981, "CCSD(T)": 0.98, "ZBL": 1.015, "Kr–C": 1.103, "Molière": 1.201}, "formulas'_errors_in_%_of_r²SCAN's_distance": {"ZBL": 3.9, "Kr–C": 12.9, "Molière": 22.9}, "of_the_methods_but_Hartree–Fock": {"spread_in_%_of_r²SCAN's_distance": 1.8, "against_ZBL": "all stop the atoms closer together"}}, {"energy_eV": 100, "distance_Å": {"r²SCAN": 0.674, "LDA": 0.668, "PBE0": 0.673, "ωB97M-V": 0.673, "Hartree–Fock": 0.676, "MP2": 0.674, "CCSD(T)": 0.673, "ZBL": 0.708, "Kr–C": 0.767, "Molière": 0.825}, "formulas'_errors_in_%_of_r²SCAN's_distance": {"ZBL": 5.0, "Kr–C": 13.8, "Molière": 22.5}, "of_the_methods_but_Hartree–Fock": {"spread_in_%_of_r²SCAN's_distance": 0.9, "against_ZBL": "all stop the atoms closer together"}}, {"energy_eV": 300, "distance_Å": {"r²SCAN": 0.4781, "LDA": 0.4761, "PBE0": 0.4777, "ωB97M-V": 0.4781, "Hartree–Fock": 0.4791, "MP2": 0.4782, "CCSD(T)": 0.4781, "ZBL": 0.4823, "Kr–C": 0.519, "Molière": 0.537}, "formulas'_errors_in_%_of_r²SCAN's_distance": {"ZBL": 0.9, "Kr–C": 8.6, "Molière": 12.4}, "of_the_methods_but_Hartree–Fock": {"spread_in_%_of_r²SCAN's_distance": 0.4, "against_ZBL": "all stop the atoms closer together"}}, {"energy_eV": 1000, "distance_Å": {"r²SCAN": 0.3059, "LDA": 0.3053, "PBE0": 0.3059, "ωB97M-V": 0.3061, "Hartree–Fock": 0.3063, "MP2": 0.3061, "CCSD(T)": 0.3061, "ZBL": 0.2938, "Kr–C": 0.3107, "Molière": 0.3076}, "formulas'_errors_in_%_of_r²SCAN's_distance": {"ZBL": -4.0, "Kr–C": 1.6, "Molière": 0.6}, "of_the_methods_but_Hartree–Fock": {"spread_in_%_of_r²SCAN's_distance": 0.3, "against_ZBL": "all stop the atoms farther apart"}}, {"energy_eV": 3000, "distance_Å": {"r²SCAN": 0.1751, "LDA": 0.1749, "PBE0": 0.1751, "ωB97M-V": 0.1751, "Hartree–Fock": 0.1752, "MP2": 0.1751, "CCSD(T)": 0.1751, "ZBL": 0.1695, "Kr–C": 0.1763, "Molière": 0.1721}, "formulas'_errors_in_%_of_r²SCAN's_distance": {"ZBL": -3.2, "Kr–C": 0.7, "Molière": -1.7}, "of_the_methods_but_Hartree–Fock": {"spread_in_%_of_r²SCAN's_distance": 0.2, "against_ZBL": "all stop the atoms farther apart"}}]}, "momentum_transfer_cross_section": {"about": "The classical scattering integral of 1 − cos θ over the impact area, at that energy in the centre-of-mass frame, by our own quadrature. A calculated curve counts only where it's positive, so the pair's attraction is left out. The nuclear stopping is the energy that the moving atom loses to one at rest, integrated over the impact area, and so is that area times half its loss in a head-on collision. It's for the elements' mean masses, and leaves out electronic stopping.", "values": [{"energy_eV": 100, "area_Å²": {"r²SCAN": 1.89, "LDA": 1.84, "PBE0": 1.88, "ωB97M-V": 1.89, "Hartree–Fock": 1.92, "MP2": 1.9, "CCSD(T)": 1.89, "ZBL": 2.0, "Kr–C": 2.36, "Molière": 2.78}, "formulas'_errors_in_%_of_r²SCAN's_area": {"ZBL": 5.8, "Kr–C": 24.7, "Molière": 47.1}, "nuclear_stopping": {"F on Na": {"energy_in_the_laboratory_eV": 183, "eV_Å²": {"r²SCAN": 171.0, "ZBL": 181.0}}, "Na on F": {"energy_in_the_laboratory_eV": 221, "eV_Å²": {"r²SCAN": 207.0, "ZBL": 219.0}}}}, {"energy_eV": 300, "area_Å²": {"r²SCAN": 0.932, "LDA": 0.92, "PBE0": 0.929, "ωB97M-V": 0.931, "Hartree–Fock": 0.935, "MP2": 0.932, "CCSD(T)": 0.931, "ZBL": 0.976, "Kr–C": 1.14, "Molière": 1.28}, "formulas'_errors_in_%_of_r²SCAN's_area": {"ZBL": 4.8, "Kr–C": 22.5, "Molière": 37.0}, "nuclear_stopping": {"F on Na": {"energy_in_the_laboratory_eV": 548, "eV_Å²": {"r²SCAN": 253.0, "ZBL": 265.0}}, "Na on F": {"energy_in_the_laboratory_eV": 663, "eV_Å²": {"r²SCAN": 306.0, "ZBL": 321.0}}}}, {"energy_eV": 1000, "area_Å²": {"r²SCAN": 0.407, "LDA": 0.405, "PBE0": 0.407, "ωB97M-V": 0.407, "Hartree–Fock": 0.408, "MP2": 0.408, "CCSD(T)": 0.407, "ZBL": 0.39, "Kr–C": 0.445, "Molière": 0.454}, "formulas'_errors_in_%_of_r²SCAN's_area": {"ZBL": -4.1, "Kr–C": 9.3, "Molière": 11.6}, "nuclear_stopping": {"F on Na": {"energy_in_the_laboratory_eV": 1826, "eV_Å²": {"r²SCAN": 368.0, "ZBL": 353.0}}, "Na on F": {"energy_in_the_laboratory_eV": 2210, "eV_Å²": {"r²SCAN": 446.0, "ZBL": 427.0}}}}, {"energy_eV": 3000, "area_Å²": {"r²SCAN": 0.156, "LDA": 0.156, "PBE0": 0.156, "ωB97M-V": 0.156, "Hartree–Fock": 0.157, "MP2": 0.156, "CCSD(T)": 0.156, "ZBL": 0.144, "Kr–C": 0.159, "Molière": 0.154}, "formulas'_errors_in_%_of_r²SCAN's_area": {"ZBL": -7.6, "Kr–C": 1.8, "Molière": -1.2}, "nuclear_stopping": {"F on Na": {"energy_in_the_laboratory_eV": 5479, "eV_Å²": {"r²SCAN": 425.0, "ZBL": 392.0}}, "Na on F": {"energy_in_the_laboratory_eV": 6630, "eV_Å²": {"r²SCAN": 514.0, "ZBL": 475.0}}}}]}, "electronic_states": {"about": "In r²SCAN. The screening is the energy as a share of the bare nuclei's repulsion. The spin is the excess of electrons with one spin over those with the other, or 2S. Where S² is well over S(S + 1), the determinant mixes several spin states, and its spin needn't be the true ground state's. Other methods' spins are given where their lowest configuration's differs. A dipole is positive if the second atom's end is. The next configuration's energy is over the lowest's, and is given only where one that was run lies within 1 eV. It has to differ in its numbers of σ, π, δ or φ electrons, or of doubly filled orbitals.", "values": [{"distance_Å": 0.1, "screening": 0.531, "electrons": "12 σ, 8 π", "spin": 2, "S²": 2.0, "highest_filled_level_eV": -2.33, "dipole_D": 1.73, "next_configuration_eV": 0.71, "starts_tried": 13}, {"distance_Å": 0.125, "screening": 0.465, "electrons": "12 σ, 8 π", "spin": 0, "S²": 0.34, "highest_filled_level_eV": -1.94, "dipole_D": 1.06, "spin_in_other_methods": {"Hartree–Fock": 2}, "next_configuration_eV": 0.63, "starts_tried": 8}, {"distance_Å": 0.15, "screening": 0.412, "electrons": "12 σ, 8 π", "spin": 0, "S²": 0.0, "highest_filled_level_eV": -4.16, "dipole_D": -0.4, "starts_tried": 7}, {"distance_Å": 0.2, "screening": 0.332, "electrons": "12 σ, 8 π", "spin": 0, "S²": 0.0, "highest_filled_level_eV": -9.85, "dipole_D": -0.63, "starts_tried": 7}, {"distance_Å": 0.25, "screening": 0.272, "electrons": "12 σ, 8 π", "spin": 0, "S²": 0.87, "highest_filled_level_eV": -8.08, "dipole_D": -0.68, "next_configuration_eV": 0.92, "starts_tried": 12}, {"distance_Å": 0.3, "screening": 0.22, "electrons": "11 σ, 9 π", "spin": 4, "S²": 6.0, "highest_filled_level_eV": -5.34, "dipole_D": -0.49, "next_configuration_eV": 0.68, "starts_tried": 13}, {"distance_Å": 0.35, "screening": 0.177, "electrons": "12 σ, 8 π", "spin": 0, "S²": 0.47, "highest_filled_level_eV": -5.76, "dipole_D": -0.73, "spin_in_other_methods": {"Hartree–Fock": 4}, "next_configuration_eV": 0.22, "starts_tried": 14}, {"distance_Å": 0.4, "screening": 0.142, "electrons": "12 σ, 8 π", "spin": 0, "S²": 0.0, "highest_filled_level_eV": -4.88, "dipole_D": -1.59, "spin_in_other_methods": {"Hartree–Fock": 2}, "next_configuration_eV": 0.31, "starts_tried": 10}, {"distance_Å": 0.45, "screening": 0.114, "electrons": "12 σ, 8 π", "spin": 0, "S²": 0.0, "highest_filled_level_eV": -4.43, "dipole_D": -2.29, "spin_in_other_methods": {"Hartree–Fock": 2}, "next_configuration_eV": 0.45, "starts_tried": 8}, {"distance_Å": 0.5, "screening": 0.0917, "electrons": "12 σ, 8 π", "spin": 0, "S²": 0.0, "highest_filled_level_eV": -4.19, "dipole_D": -2.69, "spin_in_other_methods": {"Hartree–Fock": 2}, "next_configuration_eV": 0.6, "starts_tried": 8}, {"distance_Å": 0.6, "screening": 0.0615, "electrons": "12 σ, 8 π", "spin": 0, "S²": 0.0, "highest_filled_level_eV": -3.97, "dipole_D": -3.06, "next_configuration_eV": 0.89, "starts_tried": 8}, {"distance_Å": 0.7, "screening": 0.0435, "electrons": "12 σ, 8 π", "spin": 0, "S²": 0.0, "highest_filled_level_eV": -3.87, "dipole_D": -3.22, "starts_tried": 8}, {"distance_Å": 0.8, "screening": 0.0329, "electrons": "12 σ, 8 π", "spin": 0, "S²": 0.0, "highest_filled_level_eV": -3.79, "dipole_D": -3.43, "starts_tried": 8}, {"distance_Å": 0.9, "screening": 0.0261, "electrons": "12 σ, 8 π", "spin": 0, "S²": 0.0, "highest_filled_level_eV": -3.43, "dipole_D": -3.7, "next_configuration_eV": 0.96, "starts_tried": 8}, {"distance_Å": 1.0, "screening": 0.019, "electrons": "12 σ, 8 π", "spin": 0, "S²": 0.7, "highest_filled_level_eV": -3.06, "dipole_D": -1.62, "next_configuration_eV": 0.36, "starts_tried": 8}, {"distance_Å": 1.1, "screening": 0.0124, "electrons": "12 σ, 8 π", "spin": 0, "S²": 0.15, "highest_filled_level_eV": -2.96, "dipole_D": 1.8, "starts_tried": 8}, {"distance_Å": 1.2, "screening": 0.00672, "electrons": "12 σ, 8 π", "spin": 0, "S²": 0.0, "highest_filled_level_eV": -3.5, "dipole_D": 4.59, "starts_tried": 5}, {"distance_Å": 1.3, "screening": 0.00248, "electrons": "12 σ, 8 π", "spin": 0, "S²": 0.0, "highest_filled_level_eV": -4.27, "dipole_D": 5.52, "starts_tried": 5}, {"distance_Å": 1.4, "screening": -0.000564, "electrons": "12 σ, 8 π", "spin": 0, "S²": 0.0, "highest_filled_level_eV": -4.9, "dipole_D": 5.98, "starts_tried": 5}, {"distance_Å": 1.5, "screening": -0.00271, "electrons": "12 σ, 8 π", "spin": 0, "S²": 0.0, "highest_filled_level_eV": -5.29, "dipole_D": 6.36, "starts_tried": 5}]}, "convergence_with_the_basis": [{"distance_Å": 0.2, "r²SCAN_eV": {"double_zeta": 2385.0, "triple_zeta": 2367.6, "quadruple_zeta": 2367.2}, "triple_over_quadruple_in_%": 0.0}, {"distance_Å": 0.5, "r²SCAN_eV": {"double_zeta": 264.6, "triple_zeta": 261.4, "quadruple_zeta": 261.2}, "triple_over_quadruple_in_%": 0.1}, {"distance_Å": 1.0, "r²SCAN_eV": {"double_zeta": 27.19, "triple_zeta": 27.03, "quadruple_zeta": 27.02}, "triple_over_quadruple_in_%": 0.0}, {"distance_Å": 1.3, "r²SCAN_eV": {"double_zeta": 2.709, "triple_zeta": 2.717, "quadruple_zeta": 2.72}, "triple_over_quadruple_in_%": -0.1}], "against_VASP": {"about": "How close VASP's PAW files can come. These are other runs than those above: r²SCAN without spin and with Fermi smearing of 0.3 eV, for the pair and its atoms, so that both codes treat spin and occupations alike. The values are free energies. VASP had its PBE-made files, a cubic box of 11 Å and the stated cutoff. Its error is against PySCF with all electrons, and includes those of its frozen cores, its overlapping spheres, its cutoff and its box, and that of PySCF's basis. The box's reached 3.5% in tests with Cs, at 3 eV. VASP's error is given as a percentage only where the all-electron repulsion is over 3 eV. A null is a run that didn't converge or finish, as VASP's may not where its spheres overlap far.", "values": [{"distance_Å": 0.6, "all_electrons_eV": 145.5, "VASP_eV": {"F and Na at 400 eV": 56.92, "F and Na_pv at 400 eV": 178.1, "F_h_GW and Na_sv_GW at 900 eV": 228.0}, "error_in_%": {"F and Na at 400 eV": -60.9, "F and Na_pv at 400 eV": 22.4, "F_h_GW and Na_sv_GW at 900 eV": 56.6}}, {"distance_Å": 0.7, "all_electrons_eV": 88.03, "VASP_eV": {"F and Na at 400 eV": 46.78, "F and Na_pv at 400 eV": 105.0, "F_h_GW and Na_sv_GW at 900 eV": 127.2}, "error_in_%": {"F and Na at 400 eV": -46.9, "F and Na_pv at 400 eV": 19.3, "F_h_GW and Na_sv_GW at 900 eV": 44.5}}, {"distance_Å": 0.8, "all_electrons_eV": 58.08, "VASP_eV": {"F and Na at 400 eV": 39.38, "F and Na_pv at 400 eV": 63.27, "F_h_GW and Na_sv_GW at 900 eV": 73.81}, "error_in_%": {"F and Na at 400 eV": -32.2, "F and Na_pv at 400 eV": 8.9, "F_h_GW and Na_sv_GW at 900 eV": 27.1}}, {"distance_Å": 0.9, "all_electrons_eV": 40.8, "VASP_eV": {"F and Na at 400 eV": 30.97, "F and Na_pv at 400 eV": 38.1, "F_h_GW and Na_sv_GW at 900 eV": 46.6}, "error_in_%": {"F and Na at 400 eV": -24.1, "F and Na_pv at 400 eV": -6.6, "F_h_GW and Na_sv_GW at 900 eV": 14.2}}, {"distance_Å": 1.0, "all_electrons_eV": 26.75, "VASP_eV": {"F and Na at 400 eV": 21.9, "F and Na_pv at 400 eV": 22.86, "F_h_GW and Na_sv_GW at 900 eV": 29.63}, "error_in_%": {"F and Na at 400 eV": -18.1, "F and Na_pv at 400 eV": -14.5, "F_h_GW and Na_sv_GW at 900 eV": 10.8}}, {"distance_Å": 1.1, "all_electrons_eV": 15.45, "VASP_eV": {"F and Na at 400 eV": 13.69, "F and Na_pv at 400 eV": 13.33, "F_h_GW and Na_sv_GW at 900 eV": 17.15}, "error_in_%": {"F and Na at 400 eV": -11.4, "F and Na_pv at 400 eV": -13.8, "F_h_GW and Na_sv_GW at 900 eV": 11.0}}, {"distance_Å": 1.2, "all_electrons_eV": 7.455, "VASP_eV": {"F and Na at 400 eV": 7.154, "F and Na_pv at 400 eV": 6.887, "F_h_GW and Na_sv_GW at 900 eV": 8.374}, "error_in_%": {"F and Na at 400 eV": -4.0, "F and Na_pv at 400 eV": -7.6, "F_h_GW and Na_sv_GW at 900 eV": 12.3}}, {"distance_Å": 1.3, "all_electrons_eV": 2.201, "VASP_eV": {"F and Na at 400 eV": 2.371, "F and Na_pv at 400 eV": 2.326, "F_h_GW and Na_sv_GW at 900 eV": 2.825}}, {"distance_Å": 1.4, "all_electrons_eV": -1.087, "VASP_eV": {"F and Na at 400 eV": -0.903, "F and Na_pv at 400 eV": -0.84, "F_h_GW and Na_sv_GW at 900 eV": -0.581}}, {"distance_Å": 1.5, "all_electrons_eV": -3.083, "VASP_eV": {"F and Na at 400 eV": -2.998, "F and Na_pv at 400 eV": -2.896, "F_h_GW and Na_sv_GW at 900 eV": -2.664}}, {"distance_Å": 1.6, "all_electrons_eV": -4.254, "VASP_eV": {"F and Na at 400 eV": -4.24, "F and Na_pv at 400 eV": -4.141, "F_h_GW and Na_sv_GW at 900 eV": -3.928}}, {"distance_Å": 1.8, "all_electrons_eV": -5.224, "VASP_eV": {"F and Na at 400 eV": -5.235, "F and Na_pv at 400 eV": -5.191, "F_h_GW and Na_sv_GW at 900 eV": -5.024}}]}, "notes_on_the_results": {"doubts": ["At 0.125 Å a coupled-cluster amplitude is over 0.25, so one determinant describes the pair poorly, and MP2 and CCSD(T) are less sure there."]}, "run_times": ["a free atom's levels in PySCF, in r²SCAN and then Hartree–Fock, to choose its frozen core, 2 runs (1 atoms): 3 s each on 16 vCPUs (AMD EPYC).", "all-electron runs of a free atom in PySCF: a search of its configurations in r²SCAN, and then LDA, PBE0, ωB97M-V, Hartree–Fock, MP2 and CCSD(T), 2 runs (1 atoms): 5 to 11 s each on 16 vCPUs (AMD EPYC).", "all-electron runs of the pair at each distance in PySCF: a search of its configurations in r²SCAN, and then LDA, PBE0, ωB97M-V, Hartree–Fock, MP2 and CCSD(T) (2 atoms): 614 s on 16 vCPUs (AMD EPYC).", "a search of the pair's configurations, in all-electron Hartree–Fock in PySCF (2 atoms): 42 s on 16 vCPUs (AMD EPYC).", "all-electron r²SCAN single points without spin in PySCF, of the pair and its atoms (2 atoms): 21 s on 16 vCPUs (AMD EPYC)."]}